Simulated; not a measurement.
{"formula": "ZnP2", "space_group": "P4_32_12", "property": "surface energy and band edges", "of": {"face": "(0 0 1)", "termination": "Zn, with P at 0.15 Å beneath it as cut"}, "method": {"name": "r²SCAN on a slab, with HSE06 for the band edges that are marked so", "program": "dft", "known_error": "In our tests on ten faces, ionisation energies were on average 0.4 eV off in HSE06 and 0.8 in r²SCAN, and up to 1.1 and 1.7 too low (MgO), and seven faces' affinities 0.3 and 0.4 eV off on average, and up to 0.9 and 1.2; the surface energy is untested."}, "notes": ["The cut breaks 7.8 Zn–P (2.35 Å) bonds per nm², for the two new faces together.", "The slab is bare and stoichiometric. A learned potential (PET-OMat) chose its cut and starting positions, from which r²SCAN relaxed it, with its middle held. A reconstruction may have been missed.", "The remaining notes are on the crystal's structure and ground state.", "The gap in r²SCAN is typically 20 to 30% too narrow, by our tests."], "structure": {"cell": {"a": 5.059, "c": 18.43}, "sites": [["Zn", "8b", 0.1373, 0.3456, 0.1991], ["P", "8b", 0.0087, 0.0178, 0.374], ["P", "8b", 0.1808, 0.6967, 0.441]], "relaxed_in": "r²SCAN", "starting_structure": "a measured one from the Crystallography Open Database", "slab": {"atoms": 48, "thickness_A": 36.9, "surface_cell": {"a": 5.06, "b": 5.06, "gamma": 90.0}}}, "values": {"surface_energy_J_per_m2": 0.62, "ionisation_energy_eV": 5.1, "electron_affinity_eV": 3.47, "ionisation_energy_hse06_eV": 5.34, "electron_affinity_hse06_eV": 3.19, "gap_at_face_eV": 1.63, "tensile_surface_stress_averaged_over_directions_N_per_m": -0.2, "outer_atoms_move_out_from_slab_middle_A": {"Zn": -0.4}}, "ground_state": {"method": "r²SCAN", "program": "dft", "energy_above_hull_meV_per_atom": 0, "magnetic_order": "none"}, "run_times": {"this_property": ["The learned potential PET-OMat, first guess at the structure, which DFT may not use (24 atoms): 10 s on 4 vCPUs (Intel Xeon).", "The learned potential PET-OMat, screening and relaxations of candidate slabs, 4 runs: from 50 s (at most 128 atoms, 1 face) to 5.2 min (at most 128 atoms, 13 faces) on 16 vCPUs, summing to 12 min.", "r²SCAN relaxation in a fixed cell, 9 runs (cell with vacuum): from 28 s (24 atoms, 16 k-points, 3 steps) to 65 min (120 atoms, 16 k-points, 6 steps) on 16 vCPUs, summing to 2.7 h.", "r²SCAN single point, 4 runs (24 atoms): from 21 s (9 k-points, cell with vacuum) to 2.3 min (84 k-points) on 4 vCPUs (Intel Xeon), summing to 3.6 min.", "r²SCAN single point, 11 runs: from 34 s (72 atoms, 4 k-points, cell with vacuum) to 18 min (120 atoms, 33 k-points, cell with vacuum) on 16 vCPUs, summing to 53 min.", "r²SCAN single point with band energies, 4 runs (cell with vacuum): from 86 s (48 atoms, 16 k-points, bands at 24 k-points) to 27 min (120 atoms, 33 k-points, bands at 13 k-points) on 16 vCPUs (AMD EPYC), summing to 63 min.", "r²SCAN single point with band energies, 2 runs (24 atoms, bands at 1 k-point): 16 s (16 k-points) and 26 s (36 k-points) on 4 vCPUs (AMD EPYC).", "HSE06 single point with band energies (24 atoms, 36 k-points, bands at 1 k-point): 4.1 min on 16 vCPUs (AMD EPYC).", "HSE06 single point (24 atoms, 9 k-points, cell with vacuum): 97 s on 16 vCPUs (AMD EPYC).", "HSE06 single point, 3 runs (72 atoms, 4 k-points, cell with vacuum): 19 to 43 min each on 32 vCPUs, summing to 82 min.", "Together these used 123 vCPU-hours.", "These runs were for 4 cuts of its faces together."]}}